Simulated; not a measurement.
{"formula": "HfNb2Pd", "space_group": "P4mm", "property": "orbital make-up of the electronic states", "method": {"name": "r²SCAN, with Löwdin's projections of the states", "program": "our DFT code", "known_error": "In our tests on 61 crystals, our DFT code and VASP agreed within 0.05 eV on a centre and 1 point on a share nine times in ten, but another choice of orbitals often changes a share by 10 to 60% of itself, and typically moves a centre by 0.1 eV, or by 0.3 for an early metal's d and 0.7 for a metal's p."}, "notes": ["Our DFT code projects the states on free atoms' orbitals, made orthogonal by Löwdin's method, and our own script averages over energy, so counts and shares are approximate.", "A shell's centre is the mean energy of the middle 80% of its filled states, over all its element's atoms, and its marks are the means around their 10% and 90% points. Its count includes its share of the bonds, so a formally empty shell has one too.", "Energies are from the Fermi level, and states are counted down to −12 eV, or −17 for Hf 5d and Nb 4d. A shell may have gaps between its marks, so its centre is a mean and needn't be a level. Weight in a distant band can pull a mark far out, and the centre too.", "Densities of states are of both spins, and are converged to about 5%, except beside narrow peaks and in dips. Those at the Fermi level are averaged over about 0.1 eV, so beside a steep edge they take in its tail.", "The rest of the states lies in shells that aren't named, such as most elements' outer s, or in no orbital, as between the atoms. Most metals' empty p shells aren't projected on, so their neighbours' counts and shares take in part of that weight.", "These states are calculated without spin–orbit coupling, which would split Hf 5d."], "values": {"filled_shells": {"Hf 5d": {"electrons_per_atom": 2.9, "centre_eV": -2.06, "lower_mark_eV": -4.5, "upper_mark_eV": -0.5}, "Nb 4d": {"electrons_per_atom": 4.3, "centre_eV": -1.83, "lower_mark_eV": -4.0, "upper_mark_eV": -0.5}, "Pd 4d": {"electrons_per_atom": 9.2, "centre_eV": -3.88, "lower_mark_eV": -4.8, "upper_mark_eV": -2.1}}, "states_at_the_fermi_level_per_eV_per_atom": 0.77, "mean_states_per_eV_per_atom_in_ranges_from_the_fermi_level": {"−1.5 to 0 eV": 1.07, "−0.3 to 0 eV": 0.72, "0 to 0.3 eV": 0.89, "0 to 1.5 eV": 0.79}, "shares_at_the_fermi_level_percent": {"Nb 4d": 56, "Hf 5d": 21, "Pd 4d": 9, "the rest": 14}, "states_at_the_fermi_level_per_eV_per_atom_of_its_element": {"Hf 5d": 0.66, "Nb 4d": 0.86, "Pd 4d": 0.27}}, "structure": {"cell": {"a": 3.338, "c": 6.485}, "sites": [["Hf", "1a", 0, 0, 0], ["Nb", "1a", 0, 0, 0.4922], ["Nb", "1b", 0.5, 0.5, 0.2659], ["Pd", "1b", 0.5, 0.5, 0.753]], "relaxed_in": "r²SCAN", "starting_structure": "a calculated one from the Alexandria database"}, "ground_state": {"method": "r²SCAN", "program": "our DFT code", "energy_above_hull_meV_per_atom": 103, "magnetic_order": "none"}, "notes_on_the_results": {"notes": ["Within 1.5 eV of the Fermi level the density of states, per eV and atom and averaged over about 0.1 eV, is highest (1.39) at −1.40 eV. It stays above half of that from −2.12 to +0.93 eV, which reaches beyond those 1.5 eV. Within 1.5 eV of the Fermi level it is lowest (0.38) at +1.10 eV."]}, "run_times": {"this_property": ["Our DFT code, r²SCAN single point with density of states (4 atoms, 726 k-points, 4,000-point k-mesh for the density of states): 85 s on 4 vCPUs (Intel Xeon)."]}}